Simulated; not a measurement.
{"formula": "Sr2Eu2Sb2O", "space_group": "I4/mmm", "property": "band gap", "method": {"name": "HSE06, without phonons or spin–orbit coupling", "program": "our DFT code", "known_error": "In our tests on three rock-salt chalcogenides of divalent europium, HSE06's gap was 1 to 1.5 eV narrower than the measured one, and we have no test on its other compounds."}, "notes": ["The least direct gap is taken within one spin.", "With divalent europium this gap depends on the code: VASP's is usually about 0.3 eV narrower than our DFT code's.", "HSE06 with spin–orbit coupling isn't set up here for magnets.", "Spin–orbit coupling, which is left out, may change this gap.", "Coordinates of k are in the reciprocal axes of the conventional cell.", "The remaining notes are on the crystal's structure and ground state.", "r²SCAN can make the volume of a compound of divalent Eu 5% too small."], "caution": "The crystal's structure or ground state is in some doubt; see the notes after the results.", "structure": {"cell": {"a": 4.884, "c": 17.082}, "sites": [["Sr", "4e", 0, 0, 0.1679], ["Eu", "4c", 0, 0.5, 0], ["Sb", "4e", 0, 0, 0.3645], ["O", "2a", 0, 0, 0]], "relaxed_in": "r²SCAN+rVV10", "starting_structure": "a calculated one, made by putting other elements into a structure from the Materials Project or the Crystallography Open Database and relaxing it with the learned potential PET-OMat"}, "values": {"band_gap_eV": 0.61, "gap_type": "indirect", "valence_top_at": "Γ", "conduction_bottom_at": "zone-boundary point k = (0, 0, 1)", "least_direct_gap_eV": 0.73, "least_direct_gap_at": "zone-boundary point k = (0, 0, 1)", "band_gap_with_spin_orbit_eV": null}, "ground_state": {"method": "r²SCAN+rVV10", "program": "our DFT code", "energy_above_hull_meV_per_atom": 0, "band_gap_eV": 0.0, "band_gap_with_spin_orbit_eV": 0.0, "magnetic_order": "ferromagnetic", "kind_of_order_is_decided_in_this_method": false}, "notes_on_the_results": {"notes": ["Both edges belong to the majority spin.", "The structure was relaxed as a metal's, since r²SCAN+rVV10 leaves it no gap.", "The remaining notes are on the crystal's structure and ground state.", "The magnetic order is undecided, since the lowest states are too close to rank with confidence.", "r²SCAN puts europium's filled 4f states too high, which often closes a gap, and then makes its magnetic order unreliable. In that functional the crystal's electrons nearly fill whole bands, so the real one may well be a semiconductor.", "Spin–orbit coupling takes the ground state's density of states at the Fermi level from 0.07 to 0.40 per eV per atom.", "r²SCAN+rVV10 can choose the wrong magnetic order in a metal."]}, "run_times": {"this_property": ["Our DFT code, HSE06 single point with band energies, 3 runs (7 atoms, 72 k-points, spin-polarised): from 44 s (bands at 3 k-points) to 65 s (bands at 6 k-points) on 16 vCPUs (Intel Xeon), summing to 2.6 min.", "Our DFT code, PBEsol+U single point, 2 runs (7 atoms, 3×3×3 k-mesh, spin-polarised): 7 to 8 s each on 4 vCPUs (Intel Xeon).", "Our DFT code, PBEsol+U search for the lowest filling of the orbitals (7 atoms, 3×3×3 k-mesh, spin-polarised, light settings): 13 s on 4 vCPUs (Intel Xeon).", "Together these used 43 vCPU-minutes."]}}